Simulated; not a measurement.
{"formula": "V4Si4O13", "space_group": "P-1", "property": "orbital make-up of the electronic states", "method": {"name": "r²SCAN+U (U = 1 eV on V), with Löwdin's projections of the states", "program": "our DFT code", "known_error": "In our tests on eleven compounds of Cr to Ni, VASP's U, which acts on other orbitals than our DFT code's, gave the d states 1 to 9 points more of the valence edge, in one made the lowest empty state another band's, and moved the d states' centre up by up to 0.4 eV and the anion's p down by up to 0.6 in the five where those were compared, while another choice of orbitals often changes a share by 10 to 60% of itself."}, "notes": ["Our DFT code projects the states on free atoms' orbitals, made orthogonal by Löwdin's method, and our own script averages over energy, so counts and shares are approximate.", "A shell's centre is the mean energy of the middle 80% of its filled states, over all its element's atoms, and its marks are the means around their 10% and 90% points. Its count includes its share of the bonds, so a formally empty shell has one too.", "What a shell has below the lowest energy that is counted, as in the 2s bands of N, O and F, is left out, so its count can be short.", "Energies are from the valence-band top, and states are counted down to −12 eV. A shell may have gaps between its marks, so its centre is a mean and needn't be a level. Weight in a distant band can pull a mark far out, and the centre too.", "The U lowers the filled states of the shell that it acts on and raises the empty ones, so these figures depend on its size.", "The shares of the highest filled and the lowest empty state are means over any states that are degenerate with them. Those within 0.3 eV can differ, since a flatter band nearby can outweigh that state.", "The rest of the states lies in shells that aren't named, such as most elements' outer s, or in no orbital, as between the atoms. Most metals' empty p shells aren't projected on, so their neighbours' counts and shares take in part of that weight.", "The remaining notes are on the crystal's structure and ground state.", "In our tests on oxides, the gap in r²SCAN with a U missed measured ones by 0.5 eV on average, and was about as often too wide as too narrow.", "r²SCAN+U can choose the wrong magnetic order, or give one to a crystal that really has none."], "caution": "The crystal's structure or ground state is in some doubt; see the notes after the results.", "values": {"filled_shells": {"V 3d": {"electrons_per_atom": 3.3, "centre_eV": -2.17, "lower_mark_eV": -6.6, "upper_mark_eV": -0.4}, "Si 3p": {"electrons_per_atom": 0.9, "centre_eV": -7.32, "lower_mark_eV": -9.2, "upper_mark_eV": -5.2}, "O 2p": {"electrons_per_atom": 5.1, "centre_eV": -5.66, "lower_mark_eV": -8.5, "upper_mark_eV": -3.7}}, "shares_within_0.3_eV_of_the_valence_band_top_percent": {"V 3d": 88, "O 2p": 11, "Si 3p": 1, "the rest": 1}, "shares_within_0.3_eV_of_the_conduction_band_bottom_percent": {"V 3d": 84, "O 2p": 13, "Si 3p": 1, "the rest": 2}, "shares_of_the_highest_filled_state_percent": {"V 3d": 89, "O 2p": 10, "the rest": 1}, "shares_of_the_lowest_empty_state_percent": {"V 3d": 83, "O 2p": 14, "Si 3p": 1, "the rest": 2}}, "structure": {"cell": {"a": 6.806, "b": 7.714, "c": 9.962, "alpha": 68.47, "beta": 80.29, "gamma": 77.39}, "sites": [["V", "2i", 0.0787, 0.1952, 0.4881], ["V", "2i", 0.0703, 0.5506, 0.1263], ["V", "2i", 0.4183, 0.8035, 0.5105], ["V", "2i", 0.4188, 0.4589, 0.8799], ["Si", "2i", 0.118, 0.8534, 0.7899], ["Si", "2i", 0.2319, 0.8403, 0.2217], ["Si", "2i", 0.2321, 0.4186, 0.6682], ["Si", "2i", 0.432, 0.149, 0.2074], ["O", "2i", 0.001, 0.534, 0.6516], ["O", "2i", 0.021, 0.9745, 0.1687], ["O", "2i", 0.0746, 0.643, 0.8942], ["O", "2i", 0.1262, 0.8947, 0.6162], ["O", "2i", 0.206, 0.317, 0.8476], ["O", "2i", 0.2167, 0.7634, 0.3969], ["O", "2i", 0.2816, 0.6857, 0.1426], ["O", "2i", 0.3054, 0.2717, 0.5796], ["O", "2i", 0.3334, 0.8496, 0.8313], ["O", "2i", 0.3383, 0.364, 0.1108], ["O", "2i", 0.3795, 0.1011, 0.3829], ["O", "2i", 0.3948, -0.0172, 0.1598], ["O", "2i", 0.3994, 0.5531, 0.6537]], "relaxed_in": "r²SCAN+U (U = 1 eV on V)", "starting_structure": "a calculated one from the Materials Project"}, "ground_state": {"method": "r²SCAN+U", "program": "our DFT code", "energy_above_hull_meV_per_atom": 78, "magnetic_order": "antiferromagnetic"}, "notes_on_the_results": {"notes": ["The remaining notes are on the crystal's structure and ground state.", "The electrons with a U may settle in several states, and this is the lowest that a search found in this cell."]}, "run_times": {"this_property": ["Our DFT code, r²SCAN+U single point with density of states (84 atoms, 60 k-points, 216-point k-mesh for the density of states, spin-polarised): 10 min on 32 vCPUs (AMD EPYC)."]}}